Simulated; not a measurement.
{"formula": "CaMnO2", "space_group": "Pmmn", "property": "lattice thermal conductivity", "of": {"temperature_K": 600}, "method": {"name": "the phonons' Boltzmann equation with three-phonon, four-phonon and isotope scattering but none by spins, and wave-like tunnelling between branches, on forces from r²SCAN+U", "program": "The DFT code, phono3py 4.13 and FourPhonon 1.3, with our own scripts for the force constants", "known_error": "In our tests near 300 K, some in PBEsol, crystals that were too anharmonic for this method or had imaginary modes came out at 0.3 to 4 times the measured value."}, "notes": ["The crystal is taken as perfectly ordered, and any mixing of its elements on one kind of site, as in a solid solution, would usually lower the conductivity, and greatly if their masses differ widely.", "An element's sites are numbered in the order in which the structure lists them.", "Wavevectors q are in the reciprocal axes of the conventional cell.", "The remaining notes are on the crystal's structure and ground state.", "In our tests on oxides of divalent Mn or Ni, the gap in r²SCAN with a U was mostly too narrow, by up to 1.8 eV.", "r²SCAN+U can choose the wrong magnetic order, or give one to a crystal that really has none."], "caution": "Some of these results are doubtful; see the notes after them.", "structure": {"origin_choice": 2, "cell": {"a": 3.247, "b": 4.674, "c": 6.484}, "sites": [["Ca", "2a", 0.25, 0.25, 0.1342], ["Mn", "2a", 0.25, 0.25, 0.6211], ["O", "2b", 0.25, 0.75, 0.1346], ["O", "2b", 0.25, 0.75, 0.6089]], "relaxed_in": "r²SCAN+U (U = 1.7 eV on Mn)", "starting_structure": "a calculated one from the Materials Project"}, "values": {"conductivity_W_per_m_K": null}, "ground_state": {"method": "r²SCAN+U", "program": "dft", "energy_above_hull_meV_per_atom": 19, "magnetic_order": "antiferromagnetic"}, "notes_on_the_results": {"notes": ["The conductivity isn't settled, since at 600 K the calculated widths of its phonons are on average 14.6% of their frequencies, and we trust this perturbation theory only up to 8%. Without four-phonon scattering, whose calculated rates are unsure once they are so high, the mean width would be 9.2%. The fitted force constants give no imaginary phonon.", "The solution itself came to 2.38 W/(m K), as a mean over directions. That and the figures below may be far off, and count as no values. In our tests, crystals that were too anharmonic mostly came out at 0.4 to 0.9 times their measured conductivities, but CuI at 4 times. The force constants were fitted to the forces in 68 randomly displaced supercells, with Born charges found by perturbation theory with PBEsol+U, on the crystal as relaxed in that, with a U of 3.9 eV on Mn.", "By direction, the solution came to 2.69 W/(m K) along a, 2.39 along b and 2.08 along c.", "The forces are those of the antiferromagnetic state that was calculated, at 0 K. Its spins then have less symmetry than the crystal, so the fit averages the force constants over their domains, and misses the harmonic forces by 2.7%. Heat that the spins carry is left out, and so is their scattering of phonons. That scattering would lower the lattice's part, above all where the spins are disordered. In our test at 300 K, MnF₂, MnO and MnTe, and NiO and Fe₂O₃ with a U, came out at 0.7 to 1.4 times their measured conductivities, but Cr₂O₃ at 3.4 times.", "The heat capacity is 3.22 MJ/(m³ K). In displacements as large as classical thermal motion's, the cubic forces are 22% of the harmonic ones. The strongest bonds set that figure, which says little of a loosely held atom. Over all the modes, most of which carry little heat, the phonons' widths are on average 14.6% of their frequencies, and would be 9.2% without four-phonon scattering. Four-phonon collisions make 28% of the scattering of those that carry the heat.", "Half of the heat is carried by phonons below 72 cm⁻¹, and nine tenths below 342, in a spectrum that reaches 555. Half is carried by free paths of over 8.5 nm, in modes that hold 0.44% of the heat capacity. Half is carried by phonons that are faster than 3.8 km/s, and half by those that live longer than 1.6 ps. These medians follow whichever modes still carry the heat, so more scattering can raise them.", "By frequency, in steps of 50 cm⁻¹ from zero, the shares of the heat are 25, 34, 9, 8, 6, 5, 4, 2 and 3%, with 4% above 450. By branch, counted from the lowest at each wavevector, the first 6 carry 11, 36, 19, 2, 2 and 2%, and the other 18 together 29%.", "These are the 8 modes with the largest shares of the heat on this mesh of 1,155 wavevectors, each with its number of equivalent wavevectors, its frequency, speed and lifetime, and their joint share: branch 2 at q = (0, 1/11, 0), ×2, 28 cm⁻¹, 4.3 km/s, 52 ps, 6.8%; branch 2 at q = (1/15, 0, 1/7), ×4, 43 cm⁻¹, 4.2 km/s, 21 ps, 4.9%; branch 2 at q = (1/15, 1/11, 1/7), ×8, 51 cm⁻¹, 4.2 km/s, 12 ps, 4.8%; branch 3 at q = (0, 0, 1/7), ×2, 56 cm⁻¹, 7.4 km/s, 8.3 ps, 3.9%; branch 2 at q = (1/15, 0, 0), ×2, 28 cm⁻¹, 4.1 km/s, 25 ps, 3.2%; branch 3 at q = (1/15, 0, 0), ×2, 52 cm⁻¹, 7.3 km/s, 7.5 ps, 3.1%; branch 3 at q = (0, 1/11, 1/7), ×4, 72 cm⁻¹, 7.1 km/s, 3.6 ps, 2.5%; branch 2 at q = (0, 0, 1/7), ×2, 30 cm⁻¹, 4.0 km/s, 17 ps, 2.4%. The modes nearest Γ also stand for the longer waves that the mesh misses, so their shares, and those of the lowest frequencies, depend on the mesh. The four-phonon rates are sampled at random, so the lifetime and share of a mode that is scattered mostly that way can be far off.", "It would be 38% higher without four-phonon scattering, the same with one isotope of each element, and the same by relaxation times, which treat every collision as resisting the flow. Tunnelling between modes gives 27% of it, or 0.65 W/(m K), which is left out of the shares of the heat above. Our own correction for the longest sound waves, which phono3py's mesh samples poorly, gives 11% of the conductivity. In grains of 100 nm, whose walls scatter every phonon, it is 2.01 W/(m K), or 84% as much. That includes 0.65 W/(m K) of tunnelling, which was calculated again with the walls' scattering added to the modes' widths. Of the heat in those grains, tunnelling aside, half is carried below 106 cm⁻¹ and nine tenths below 375, and the lowest three branches carry 57%. With tunnelling, the conductivity within such a grain is 2.34 W/(m K) along a, 1.93 along b and 1.76 along c. Tunnelling isn't calculated again for the mean values without four-phonon scattering and with one isotope of each element, but is held at 0.65 W/(m K).", "By the fitted force constants, the lowest optical mode at Γ is 111 cm⁻¹, moving the atoms mostly along b, with 55% of its kinetic energy on O (51% on O2) and 42% on Mn; and the lowest mode of the waves that double the cell, at q = (0, 0, 1/2), is 81 cm⁻¹, moving the atoms mostly along a, with 80% of its kinetic energy on Mn, 10% on Ca and 10% on O (10% on O2). A mode can be low because its atoms are heavy, so these shares needn't show which atom is held most loosely.", "At 600 K its phonons are strongly damped. Heat then also shifts their frequencies, which is left out, and can change the value by a third or more.", "A separate calculation of its harmonic spectrum, by frozen waves, found no imaginary mode at its own wavevectors."]}, "run_times": {"this_property": ["Drawing of randomly displaced supercells: 2 s on 4 vCPUs (AMD EPYC).", "r²SCAN+U single point, 70 runs (spin-polarised): from 10 s (48 atoms, 6 k-points) to 43 s (80 atoms, 9 k-points) on 16 vCPUs, summing to 25 min.", "r²SCAN+U single point, 2 runs (48 atoms, 4 k-points, spin-polarised): 24 to 25 s each on 4 vCPUs (Intel Xeon).", "PBEsol+U single point (16 atoms, 48 k-points, spin-polarised): 16 s on 4 vCPUs (Intel Xeon).", "PBEsol+U single point (16 atoms, 192 k-points, spin-polarised): 25 s on 16 vCPUs (Intel Xeon).", "PBEsol+U relaxation (16 atoms, 48 k-points, spin-polarised, 5 steps): 8 s on 16 vCPUs (AMD EPYC).", "PBEsol+U single point with band energies, 2 runs (16 atoms, 192 k-points, spin-polarised): 13 s (bands at 10 k-points) and 26 s (bands at 119 k-points) on 16 vCPUs.", "PBEsol+U DFPT permittivity and Born charges with their ground state (16 atoms, 90 k-points, further k-points of its own for the field's response, spin-polarised): 33 s on 16 vCPUs (AMD EPYC).", "phono3py and FourPhonon, phonon Boltzmann transport with three-phonon scattering and randomly sampled four-phonon processes, after a fit of force constants to given forces (8 atoms, 1,155 three-phonon q-points): 2.2 min on 16 vCPUs (Intel Xeon).", "Together these used 7.7 vCPU-hours."]}}